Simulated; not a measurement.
{"formula": "Ca3AuIn3Ge2", "space_group": "P-62m", "property": "phonon-limited electrical resistivity", "method": {"name": "Harmonic phonons and their coupling to the electrons by linear response in r²SCAN, without spin–orbit coupling, and then the Boltzmann equation, whose result our own script scales to the converged plasma energy", "program": "dft", "known_error": "In our tests it gave 0.35 to 1.6 times the measured resistivities of 37 compounds, and typically 0.85 times."}, "notes": ["The mesh of phonons stands for a supercell 13 Å wide. The electrons' smearing of 0.4 eV, with which the phonons were calculated, can hide a weak charge-density wave. For the sums over the Fermi surface, the phonons and their coupling were interpolated onto a much denser mesh.", "The resistivity that is given without an axis is the inverse of the conductivity's mean over directions, the mean free path is a mean too, and the plasma energy a root mean square.", "Spin–orbit coupling is left out, which may matter with Au.", "In our tests on 20 superconductors, λ in r²SCAN was typically 1.5 times the value inferred from experiment."], "caution": "Some of these results are doubtful; see the notes after them.", "structure": {"cell": {"a": 7.385, "c": 4.482}, "sites": [["Ca", "3f", 0.4175, 0, 0], ["Au", "1a", 0, 0, 0], ["In", "3g", 0.751, 0, 0.5], ["Ge", "2d", "1/3", "2/3", 0.5]], "relaxed_in": "r²SCAN", "starting_structure": "a calculated one from the Alexandria database"}, "values": {"resistivity_300K_microohm_cm": 24, "resistivity_by_axis_300K_microohm_cm": {"a": 25, "c": 22}, "resistivity_rise_300K_percent_per_K": 0.35, "resistivity_77K_microohm_cm": 4.3, "resistivity_of_8nm_wire_along_best_of_three_axes_300K_microohm_cm": 62, "current_weighted_mean_free_path_300K_nm": 18, "drude_lifetime_300K_fs": 24, "electronic_thermal_conductivity_by_wiedemann_franz_300K_W_per_m_K": 31, "plasma_energy_eV": 2.9, "plasma_energy_by_axis_eV": {"a": 2.9, "c": 3.0}, "root_mean_square_fermi_speed_1e6_m_per_s": 0.65, "states_of_both_spins_at_fermi_level_per_eV_per_atom": 0.18, "electron_phonon_coupling_lambda": 0.17, "transport_electron_phonon_coupling": 0.17, "phonon_energy_below_which_half_of_the_transport_coupling_lies_meV": 13, "phonon_energy_below_which_half_of_the_resistivity_at_77K_lies_meV": 12}, "ground_state": {"method": "r²SCAN", "program": "dft", "energy_above_hull_meV_per_atom": 0, "magnetic_order": "none"}, "notes_on_the_results": {"notes": ["In μΩ cm, the resistivity is 1207 times the transport coupling, λ_tr, over the square of the plasma energy in eV, times 0.97 for how fully 300 K excites the phonons, and times 0.99 for the rest: the current favours the states that scatter least, and the bands change within kT of the Fermi level. The rise with temperature and the value at 77 K are by Ziman's formula, which at 77 K lay 10 to 80% above the full Boltzmann equation in our tests.", "The wire is a square one along c, the best of three directions at right angles, whose walls scatter every electron diffusely. Wires in other directions may differ: in our two tests on cubic metals, they gave up to 7% more in NiAl, and about twice as much in ReO₃.", "The mean free path isn't scaled to the converged plasma energy, and its convergence with the mesh for the Fermi surface wasn't checked. With an eighth of the points on the mesh for the Fermi surface, the resistivity comes out within 1%, and the wire's differs by under 1%. The full mesh's density of states is within 3% of the converged one. The phonons' own mesh wasn't refined. At q = (0, 0, 0.5) and q = (0.5, 0, 0.5) in the reciprocal axes of the cell that is given, where a distortion would double the primitive cell, the phonons are merely interpolated, so an instability there could be missed."]}, "run_times": {"this_property": ["r²SCAN single point, 2 runs (9 atoms): 6 s (45 k-points) and 27 s (539 k-points) on 4 vCPUs (Intel Xeon).", "r²SCAN relaxation (9 atoms, 225 k-points, 4 steps): 25 s on 4 vCPUs (Intel Xeon).", "r²SCAN DFPT electron–phonon coupling with its ground state, Boltzmann resistivity and Eliashberg equations (9 atoms, 96 k-points, 12-point q-mesh, 2,592-point fine k- and q-mesh): 5.7 min on 60 vCPUs (Intel Xeon).", "Together these used 5.7 vCPU-hours."]}}